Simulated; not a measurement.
{"formula": "Sn2P2O7", "space_group": "P-1", "property": "orbital make-up of the electronic states", "method": {"name": "r²SCAN, with Löwdin's projections of the states", "program": "our DFT code", "known_error": "In our tests on 61 crystals, our DFT code and VASP agreed within 0.05 eV on a centre and 1 point on a share nine times in ten, but another choice of orbitals often changes a share by 10 to 60% of itself, and typically moves a centre by 0.1 eV, or by 0.3 for an early metal's d and 0.7 for a metal's p."}, "notes": ["Our DFT code projects the states on free atoms' orbitals, made orthogonal by Löwdin's method, and our own script averages over energy, so counts and shares are approximate.", "A shell's centre is the mean energy of the middle 80% of its filled states, over all its element's atoms, and its marks are the means around their 10% and 90% points. Its count includes its share of the bonds, so a formally empty shell has one too.", "What a shell has below the lowest energy that is counted, as in the 2s bands of N, O and F, is left out, so its count can be short.", "Energies are from the valence-band top, and states are counted down to −12 eV, or −17 for Sn 5s. A shell may have gaps between its marks, so its centre is a mean and needn't be a level. Weight in a distant band can pull a mark far out, and the centre too.", "The shares of the highest filled and the lowest empty state are means over any states that are degenerate with them. Those within 0.3 eV can differ, since a flatter band nearby can outweigh that state.", "The rest of the states lies in shells that aren't named, such as most elements' outer s, or in no orbital, as between the atoms.", "These states are calculated without spin–orbit coupling, which would split Sn 5p.", "The remaining notes are on the crystal's structure and ground state.", "A crystal with this formula and space group has been made, but this one began from another, predicted structure, and needn't have the same arrangement of atoms.", "The gap in r²SCAN is typically 20 to 30% too narrow, by our tests."], "caution": "The crystal's structure or ground state is in some doubt; see the notes after the results.", "values": {"filled_shells": {"Sn 5s": {"electrons_per_atom": 1.7, "centre_eV": -3.59, "lower_mark_eV": -8.7, "upper_mark_eV": -0.4}, "Sn 5p": {"electrons_per_atom": 1.0, "centre_eV": -3.86, "lower_mark_eV": -7.7, "upper_mark_eV": -0.6}, "P 3p": {"electrons_per_atom": 1.1, "centre_eV": -6.47, "lower_mark_eV": -9.9, "upper_mark_eV": -3.4}, "O 2p": {"electrons_per_atom": 5.0, "centre_eV": -4.17, "lower_mark_eV": -8.1, "upper_mark_eV": -1.7}}, "shares_within_0.3_eV_of_the_valence_band_top_percent": {"Sn 5s": 44, "O 2p": 38, "Sn 5p": 14, "P 3p": 1, "the rest": 4}, "shares_within_0.3_eV_of_the_conduction_band_bottom_percent": {"Sn 5p": 76, "O 2p": 5, "P 3p": 2, "Sn 5s": 2, "the rest": 15}, "shares_of_the_highest_filled_state_percent": {"Sn 5s": 44, "O 2p": 39, "Sn 5p": 13, "P 3p": 1, "the rest": 3}, "shares_of_the_lowest_empty_state_percent": {"Sn 5p": 77, "O 2p": 4, "P 3p": 2, "Sn 5s": 1, "the rest": 16}}, "structure": {"cell": {"a": 7.139, "b": 6.998, "c": 14.286, "alpha": 79.89, "beta": 107.61, "gamma": 89.55}, "sites": [["Sn", "2i", 0.1747, 0.267, 0.1144], ["Sn", "2i", 0.1971, 0.6881, 0.3638], ["Sn", "2i", 0.2804, 0.3189, 0.8486], ["Sn", "2i", 0.3737, 0.8551, 0.6286], ["P", "2i", 0.2319, 0.797, 0.0604], ["P", "2i", 0.1387, 0.2074, 0.4366], ["P", "2i", 0.3107, 0.41, 0.5979], ["P", "2i", 0.3846, 0.7861, 0.8915], ["O", "2i", 0.0559, 0.6736, 0.0274], ["O", "2i", -0.0677, 0.1521, 0.3911], ["O", "2i", 0.2557, 0.4518, 0.6858], ["O", "2i", 0.1767, 0.9654, 0.1017], ["O", "2i", 0.1377, 0.2908, 0.5372], ["O", "2i", 0.2898, 0.8886, 0.962], ["O", "2i", 0.2598, 0.6176, 0.8642], ["O", "2i", 0.2089, 0.3732, 0.3738], ["O", "2i", 0.3108, 0.6052, 0.5274], ["O", "2i", 0.4082, 0.6664, 0.1307], ["O", "2i", 0.2837, 0.0296, 0.4728], ["O", "2i", 0.4033, 0.2857, 0.0409], ["O", "2i", 0.4998, 0.2842, 0.6235], ["O", "2i", 0.3813, 0.9432, 0.8048]], "relaxed_in": "r²SCAN", "starting_structure": "a calculated one from the Materials Project"}, "ground_state": {"method": "r²SCAN", "program": "our DFT code", "energy_above_hull_meV_per_atom": 25, "magnetic_order": "none"}, "notes_on_the_results": {"notes": ["The remaining notes are on the crystal's structure and ground state.", "The crystal's relaxation moved far from the starting structure.", "The crystal lies 25 meV per atom above another structure of this formula, a measured one (COD 4000542) in space group P-1 too but with its atoms arranged differently."]}, "run_times": {"this_property": ["Our DFT code, r²SCAN single point with density of states (44 atoms, 48 k-points, 320-point k-mesh for the density of states): 6.7 min on 16 vCPUs (Intel Xeon)."]}}